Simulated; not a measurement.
{"formula": "FrAmS2", "space_group": "R-3m", "property": "Bader charges", "method": {"name": "r²SCAN+rVV10, with Bader's analysis of the density", "program": "our DFT code", "known_error": "In our tests on over 100 crystals, our DFT code's and VASP's mean charges of an element differed by 0.01 e in the median, and by about 0.3 e at most, in perchlorates, where our DFT code's match a calculation with all the electrons."}, "notes": ["A Bader charge is not an oxidation state: in a salt it's usually smaller, and in an alloy it also counts how the atoms share the space.", "Our own script averages the atoms' charges, and gives any maximum of the density on a bond between two like atoms of a non-metal or metalloid to those atoms.", "Electrons between the atoms, as in an electride, count as an atom's unless the density has a maximum there.", "The values leave out spin–orbit coupling.", "The remaining notes are on the crystal's structure and ground state.", "Nearly all the compounds of Am and Fr from which the hull is built are copies of like elements' compounds, so a missing competing phase is likelier than usual.", "A partly filled 5f shell has several states in r²SCAN, and a calculation can end in one that is up to 0.1 eV per atom above the lowest, with another gap and another ranking of the magnetic orders. In our tests, r²SCAN's volumes for metals with moments on americium ran from 4 to 15% too large. In our tests against measurement, r²SCAN bound trivalent americium too weakly, by about 0.8 eV for each Am atom, and tetravalent by 0.4. So it can make americium divalent where it really isn't.", "The ground state's moments on americium are the spins alone, without the orbital moments that spin–orbit coupling brings. In trivalent americium, the usual kind, the orbital moment cancels the spin, so americium may really have no moment.", "DFT can miss strong correlation in the 5f bands of americium, so the real states at the Fermi level may be quite different.", "r²SCAN+rVV10 can give a metal moments that are too large, or that the real one lacks, and can choose the wrong order."], "caution": "The crystal's structure or ground state is in some doubt; see the notes after the results.", "values": {"mean_charges_e": {"Fr": 0.79, "Am": 1.76, "S": -1.27}, "mean_basin_volumes_Å3": {"Fr": 39.7, "Am": 20.7, "S": 31.5}}, "structure": {"cell": {"a": 4.199, "c": 24.249}, "sites": [["Fr", "3a", 0, 0, 0], ["Am", "3b", 0, 0, 0.5], ["S", "6c", 0, 0, 0.2258]], "relaxed_in": "r²SCAN+rVV10", "starting_structure": "a guess, made by putting other elements into another crystal's structure, with its cell estimated from like compounds, by learned potentials and a fit to DFT's volumes"}, "ground_state": {"method": "r²SCAN+rVV10", "program": "our DFT code", "energy_above_hull_meV_per_atom": 0, "magnetic_order": "ferromagnetic", "kind_of_order_is_decided_in_this_method": false}, "notes_on_the_results": {"notes": ["The remaining notes are on the crystal's structure and ground state.", "The magnetic order is undecided, since the lowest states are too close to rank with confidence."]}, "run_times": {"this_property": ["Our DFT code, r²SCAN+rVV10 single point with Bader charges (4 atoms, 2,048 k-points, spin-polarised): 55 s on 16 vCPUs (Intel Xeon)."]}}